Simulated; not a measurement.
{"formula": "Pb5SnBr12", "space_group": "C2/m", "property": "phonon spectrum", "method": {"name": "harmonic phonons by finite displacements in r²SCAN+rVV10", "program": "Our DFT code for the forces and phonopy 4.13 for the dynamical matrices, with our own scripts for the force constants, their interpolation and the sums", "known_error": "In our tests of r²SCAN, 11 of 136 crystals with a measured structure had an imaginary mode, and in 7 crystals whose lowest mode was at 20i to 73i cm⁻¹, VASP's lay within 9 cm⁻¹ of it. Those tests had phonopy's usual interpolation, and not this one, which hasn't been tested against measurement. It's least sure for the softest sound waves, which it can make too stiff or too soft, above all in layers, chains or molecules."}, "notes": ["The force constants are from frozen waves at 6 distinct wavevectors, on a superlattice that is at least 15 Å across.", "The LO–TO splitting is from Born charges and ε∞ found by perturbation theory in our DFT code with r²SCAN.", "The optical frequencies at Γ are without the shift of the longitudinal modes.", "The zone's boundary is listed only where a wave doubles the cell.", "A negative frequency is an imaginary one.", "Wavevectors q are in the reciprocal axes of the conventional cell. After ≡ comes the shortest equivalent one.", "The vibrations are calculated without spin–orbit coupling, which can shift them with such heavy atoms.", "The remaining notes are on the crystal's structure and ground state.", "Without spin–orbit coupling, the gap in r²SCAN+rVV10 of a halide of Tl or Pb is typically about 10% too narrow.", "With spin–orbit coupling a gap in r²SCAN+rVV10 is usually too narrow, so it needn't be nearer the real one than the gap without."], "caution": "Some of these results are doubtful; see the notes after them.", "values": {"has_imaginary_modes": true, "most_imaginary_frequency_cm-1": -31, "most_imaginary_at": "Γ", "highest_frequency_cm-1": 153, "optical_frequencies_at_gamma_cm-1": [-31, -17, 8, 9, 19, 19, 32, 48, 50, 50, 52, 53, 54, 54, 55, 55, 60, 61, 61, 67, 68, 71, 71, 84, 85, 85, 85, 87, 87, 88, 88, 98, 98, 102, 102, 110, 111, 113, 113, 114, 114, 115, 117, 117, 118, 118, 119, 119, 124, 128, 151], "highest_longitudinal_frequency_at_gamma_cm-1": 153, "frequencies_at_zone_boundary_cm-1": {"q = (0, 0, 1/2)": [-30, -17, 8, 9, 13, 13, 14, 14, 22, 23, 48, 50, 50, 52, 52, 54, 54, 55, 55, 60, 61, 61, 69, 69, 69, 69, 84, 85, 85, 85, 87, 87, 88, 88, 100, 100, 101, 101, 110, 111, 113, 113, 114, 114, 117, 117, 118, 118, 119, 119, 120, 120, 147, 152], "q = (1, 0, 0) ≡ (0, 1, 0)": [-13, 3, 6, 18, 20, 20, 31, 31, 32, 33, 36, 37, 42, 42, 42, 46, 48, 52, 57, 59, 62, 65, 67, 67, 69, 70, 84, 87, 88, 88, 92, 92, 92, 96, 96, 98, 101, 107, 111, 112, 113, 114, 117, 117, 120, 121, 121, 123, 125, 127, 129, 136, 136, 143], "q = (1/2, 1/2, 1/2)": [-12, 10, 13, 18, 19, 19, 31, 31, 32, 33, 36, 36, 40, 44, 44, 47, 47, 53, 57, 59, 62, 66, 67, 67, 68, 68, 83, 86, 86, 86, 92, 93, 94, 95, 96, 98, 101, 107, 111, 112, 114, 114, 118, 118, 119, 120, 121, 121, 127, 129, 133, 134, 136, 141], "q = (1/2, 1/2, 0)": [-9, 7, 9, 18, 20, 20, 31, 32, 33, 33, 35, 36, 41, 43, 43, 47, 48, 53, 58, 58, 62, 64, 64, 65, 68, 69, 84, 87, 87, 87, 92, 93, 95, 96, 96, 96, 103, 106, 111, 112, 114, 114, 117, 117, 120, 120, 120, 122, 126, 130, 130, 135, 136, 142], "q = (1, 0, 1/2) ≡ (0, 1, 1/2)": [-7, 13, 15, 17, 18, 18, 32, 32, 32, 33, 35, 36, 40, 44, 45, 46, 47, 54, 58, 58, 62, 64, 65, 67, 68, 68, 83, 86, 86, 86, 94, 94, 95, 95, 95, 96, 103, 106, 111, 112, 114, 114, 118, 118, 119, 119, 120, 120, 130, 131, 132, 134, 135, 140]}, "dispersion_cm-1": {"(ζ, 0, 0)": {"ζ = 0": [-31, -17, 0, 0, 0, 8, 9, 19, 19, 32, 48, 50, 52, 53, 54, 54, 54, 55, 56, 60, 61, 61, 67, 71, 71, 84, 85, 85, 85, 87, 87, 87, 88, 98, 98, 102, 102, 110, 111, 113, 113, 114, 114, 115, 117, 117, 117, 118, 119, 119, 124, 127, 147, 152], "ζ = 1/2*": [-18, -14, 20, 22, 23, 24, 24, 28, 34, 34, 36, 37, 43, 47, 47, 49, 53, 56, 60, 61, 66, 67, 68, 70, 74, 75, 76, 76, 82, 86, 91, 92, 93, 95, 95, 97, 105, 106, 110, 111, 112, 115, 116, 116, 118, 119, 120, 121, 126, 126, 130, 137, 138, 144], "ζ = 1": [-13, 3, 6, 18, 20, 20, 31, 31, 32, 33, 36, 37, 42, 42, 42, 46, 48, 52, 57, 59, 62, 65, 67, 67, 69, 70, 84, 87, 88, 88, 92, 92, 92, 96, 96, 98, 101, 107, 111, 112, 113, 114, 117, 117, 120, 121, 121, 123, 125, 127, 129, 136, 136, 143]}, "(0, ζ, 0)": {"ζ = 0": [-31, -17, 0, 0, 0, 8, 9, 19, 19, 32, 48, 50, 52, 53, 53, 54, 55, 55, 57, 60, 61, 61, 68, 71, 71, 84, 85, 85, 85, 87, 87, 87, 88, 98, 98, 102, 102, 110, 111, 113, 113, 114, 114, 115, 117, 117, 117, 118, 119, 119, 124, 128, 147, 151], "ζ = 1/2*": [-24, -14, 14, 15, 17, 18, 23, 29, 30, 32, 42, 45, 45, 47, 48, 51, 52, 54, 58, 60, 64, 64, 68, 69, 74, 75, 78, 82, 90, 90, 92, 93, 95, 96, 96, 96, 100, 104, 108, 109, 114, 115, 115, 118, 119, 119, 120, 122, 122, 123, 129, 129, 143, 146], "ζ = 1": [-13, 3, 6, 18, 20, 20, 31, 31, 32, 33, 36, 37, 42, 42, 42, 46, 48, 52, 57, 59, 62, 65, 67, 67, 69, 70, 84, 87, 88, 88, 92, 92, 92, 96, 96, 98, 101, 107, 111, 112, 113, 114, 117, 117, 120, 121, 121, 123, 125, 127, 129, 136, 136, 143]}, "(0, 0, ζ)": {"ζ = 0": [-30, -17, 0, 0, 0, 8, 9, 19, 19, 32, 48, 50, 50, 52, 53, 54, 54, 55, 55, 60, 61, 61, 67, 68, 71, 71, 84, 85, 85, 85, 87, 87, 87, 88, 98, 98, 102, 102, 110, 111, 113, 113, 114, 114, 115, 117, 117, 118, 118, 119, 119, 124, 146, 153], "ζ = 1/4*": [-30, -17, 8, 8, 8, 8, 12, 17, 17, 30, 48, 50, 50, 52, 53, 53, 54, 55, 56, 60, 61, 61, 68, 68, 71, 71, 84, 84, 85, 85, 87, 87, 88, 88, 99, 99, 102, 102, 110, 111, 113, 113, 114, 114, 116, 117, 117, 118, 118, 119, 119, 123, 147, 152], "ζ = 1/2": [-30, -17, 8, 9, 13, 13, 14, 14, 22, 23, 48, 50, 50, 52, 52, 54, 54, 55, 55, 60, 61, 61, 69, 69, 69, 69, 84, 85, 85, 85, 87, 87, 88, 88, 100, 100, 101, 101, 110, 111, 113, 113, 114, 114, 117, 117, 118, 118, 119, 119, 120, 120, 147, 152]}}, "density_of_states": {"bin_width_cm-1": 10, "percent_of_modes": [1, 5, 6, 6, 8, 7, 9, 6, 5, 12, 6, 14, 7, 4, 2, 0], "percent_imaginary": 3.3}, "mean_frequency_cm-1": null, "zero_point_energy_meV_per_atom": null, "vibrational_entropy_J_per_K_mol_atoms": null, "isochoric_heat_capacity_J_per_K_mol_atoms": null}, "structure": {"cell": {"a": 7.614, "b": 13.187, "c": 12.764, "beta": 101.47}, "sites": [["Pb", "2a", 0, 0, 0], ["Pb", "4g", 0, 0.3332, 0], ["Pb", "4h", 0, 0.1667, 0.5], ["Sn", "2d", 0, 0.5, 0.5], ["Br", "4i", 0.2151, 0, 0.632], ["Br", "4i", 0.378, 0, 0.1333], ["Br", "8j", 0.2084, 0.3356, 0.632], ["Br", "8j", 0.1221, 0.1666, 0.8659]], "relaxed_in": "r²SCAN+rVV10", "starting_structure": "a calculated one from the Alexandria database"}, "ground_state": {"method": "r²SCAN+rVV10", "program": "our DFT code", "energy_above_hull_meV_per_atom": 42, "magnetic_order": "none"}, "notes_on_the_results": {"notes": ["For the interpolation, each force constant, apart from the dipoles' part, which is summed by Ewald's method, is shared among its pair's periodic images, with weights that fall as the seventh power of their distance, and the shares are then adjusted to meet Born and Huang's conditions of rotational invariance and zero stress. That leaves the modes at the superlattice's own wavevectors as they were calculated.", "There are imaginary modes at 6 of the 6 wavevectors that were calculated. The lowest calculated mode is 31i cm⁻¹ at Γ. It has 94% of its kinetic energy on Br. Br moves furthest. So the crystal would distort at 0 K, unless zero-point motion prevents it. Heat can make such a structure stable, which harmonic phonons can't show.", "The sums over the modes don't count as values, since they need every mode to be real. With every imaginary mode, which is 3.3% of all, taken as a real one of the same size, the sums over the zone give a mean frequency of 77 cm⁻¹, a zero-point energy of 14.4 meV per atom, and at 298 K an entropy of 54.2 and a heat capacity of 24.6 J/(K·mol of atoms).", "The dispersion's lines are in the reciprocal axes of the conventional cell, and run from Γ up to the wave that doubles the primitive cell. A point with * is interpolated, which is least sure for the lowest branches, and can make a real mode imaginary, or an imaginary one real. At ζ = 0 the longitudinal modes have their shift for that direction."]}, "run_times": {"this_property": ["Our DFT code, r²SCAN+rVV10 single point, 142 runs: from 12 s (18 atoms, 4×4×4 k-mesh) to 1.7 min (36 atoms, 32 k-points) on 16 vCPUs, summing to 1.8 h.", "Our DFT code, r²SCAN DFPT permittivity and Born charges with their ground state (18 atoms, 24 k-points, further k-points of its own for the field's response): 51 s on 16 vCPUs (Intel Xeon).", "phonopy, phonon spectrum and thermal properties from given force constants (18 atoms): 12 s on 4 vCPUs (Intel Xeon).", "phonopy, phonon spectrum and thermal properties from given force constants (18 atoms): 36 s on 1 vCPU (Intel Xeon).", "phonopy, phonon density of states from given force constants (18 atoms): 6 s on 1 vCPU (Intel Xeon).", "phonopy, phonon dispersion from given force constants (18 atoms): 1 s on 1 vCPU (Intel Xeon).", "Together these used 30 vCPU-hours."]}}